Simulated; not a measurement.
{"formula": "Ti5VIr6", "space_group": "Immm", "property": "orbital make-up of the electronic states", "method": {"name": "r²SCAN, with Löwdin's projections of the states", "program": "our DFT code", "known_error": "In our tests on 61 crystals, our DFT code and VASP agreed within 0.05 eV on a centre and 1 point on a share nine times in ten, but another choice of orbitals often changes a share by 10 to 60% of itself, and typically moves a centre by 0.1 eV, or by 0.3 for an early metal's d and 0.7 for a metal's p."}, "notes": ["Our DFT code projects the states on free atoms' orbitals, made orthogonal by Löwdin's method, and our own script averages over energy, so counts and shares are approximate.", "A shell's centre is the mean energy of the middle 80% of its filled states, over all its element's atoms, and its marks are the means around their 10% and 90% points. Its count includes its share of the bonds, so a formally empty shell has one too.", "Energies are from the Fermi level, and states are counted down to −12 eV, or −17 for Ti 3d and V 3d. A shell may have gaps between its marks, so its centre is a mean and needn't be a level. Weight in a distant band can pull a mark far out, and the centre too.", "Densities of states are of both spins, and are converged to about 5%, except beside narrow peaks and in dips. Those at the Fermi level are averaged over about 0.1 eV, so beside a steep edge they take in its tail.", "The rest of the states lies in shells that aren't named, such as most elements' outer s, or in no orbital, as between the atoms. Most metals' empty p shells aren't projected on, so their neighbours' counts and shares take in part of that weight.", "These states are calculated without spin–orbit coupling, which would split Ir 5d.", "The remaining notes are on the crystal's structure and ground state.", "r²SCAN can give a metal moments that are too large, or that the real one lacks, and can choose the wrong order."], "values": {"filled_shells": {"Ti 3d": {"electrons_per_atom": 2.8, "centre_eV": -2.9, "lower_mark_eV": -5.4, "upper_mark_eV": -0.5}, "V 3d": {"electrons_per_atom": 3.8, "centre_eV": -1.98, "lower_mark_eV": -4.7, "upper_mark_eV": -0.5}, "Ir 5d": {"electrons_per_atom": 7.9, "centre_eV": -3.56, "lower_mark_eV": -5.3, "upper_mark_eV": -1.6}}, "states_at_the_fermi_level_per_eV_per_atom": 0.42, "mean_states_per_eV_per_atom_in_ranges_from_the_fermi_level": {"−1.5 to 0 eV": 0.64, "−0.3 to 0 eV": 0.44, "0 to 0.3 eV": 0.43, "0 to 1.5 eV": 1.06}, "shares_at_the_fermi_level_percent": {"Ti 3d": 50, "Ir 5d": 21, "V 3d": 10, "the rest": 19}, "states_at_the_fermi_level_per_eV_per_atom_of_its_element": {"Ti 3d": 0.51, "V 3d": 0.51, "Ir 5d": 0.17}}, "structure": {"cell": {"a": 4.162, "b": 6.963, "c": 12.205}, "sites": [["Ti", "2a", 0, 0, 0], ["Ti", "4i", 0, 0, 0.3567], ["Ti", "4j", 0.5, 0, 0.1832], ["V", "2d", 0.5, 0, 0.5], ["Ir", "4h", 0, 0.2806, 0.5], ["Ir", "8l", 0, 0.2328, 0.1669]], "relaxed_in": "r²SCAN", "starting_structure": "a calculated one from the Alexandria database"}, "ground_state": {"method": "r²SCAN", "program": "our DFT code", "energy_above_hull_meV_per_atom": 0, "magnetic_order": "antiferromagnetic"}, "notes_on_the_results": {"notes": ["Within 1.5 eV of the Fermi level the density of states, per eV and atom and averaged over about 0.1 eV, is highest (1.78) at +1.25 eV. Within 1.5 eV of the Fermi level it is lowest (0.41) at −0.05 eV."]}, "run_times": {"this_property": ["Our DFT code, r²SCAN single point with density of states (24 atoms, 180 k-points, 1,089-point k-mesh for the density of states, spin-polarised): 3.2 min on 16 vCPUs (AMD EPYC)."]}}